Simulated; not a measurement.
{"formula": "CsRbMgBr4", "space_group": "P2_1/m", "property": "orbital make-up of the electronic states", "method": {"name": "r²SCAN+rVV10, with Löwdin's projections of the states", "program": "our DFT code", "known_error": "In our tests on 61 crystals, our DFT code and VASP agreed within 0.05 eV on a centre and 1 point on a share nine times in ten, but another choice of orbitals often changes a share by 10 to 60% of itself, and typically moves a centre by 0.1 eV, or by 0.3 for an early metal's d and 0.7 for a metal's p."}, "notes": ["Our DFT code projects the states on free atoms' orbitals, made orthogonal by Löwdin's method, and our own script averages over energy, so counts and shares are approximate.", "A shell's centre is the mean energy of the middle 80% of its filled states, over all its element's atoms, and its marks are the means around their 10% and 90% points. Its count includes its share of the bonds, so a formally empty shell has one too.", "Energies are from the valence-band top, and states are counted down to −17 eV. A shell may have gaps between its marks, so its centre is a mean and needn't be a level. Weight in a distant band can pull a mark far out, and the centre too.", "The shares of the highest filled and the lowest empty state are means over any states that are degenerate with them. Those within 0.3 eV can differ, since a flatter band nearby can outweigh that state.", "The empty d shell of Cs isn't projected on, so the other atoms' shares take in part of that weight.", "These states are calculated without spin–orbit coupling, which would split Br 4p, Cs 5p and Rb 4p.", "The remaining notes are on the crystal's structure and ground state.", "The gap of a halide in r²SCAN+rVV10 is typically 25 to 35% too narrow, by our tests."], "caution": "Some of these results are doubtful; see the notes after them.", "values": {"filled_shells": {"Cs 5p": {"electrons_per_atom": 6.0, "centre_eV": -6.53, "lower_mark_eV": -6.6, "upper_mark_eV": -6.5}, "Rb 4p": {"electrons_per_atom": 6.0, "centre_eV": -9.16, "lower_mark_eV": -9.2, "upper_mark_eV": -9.1}, "Br 4p": {"electrons_per_atom": 5.7, "centre_eV": -1.02, "lower_mark_eV": -2.1, "upper_mark_eV": -0.4}}, "shares_within_0.3_eV_of_the_valence_band_top_percent": {"Br 4p": 99, "the rest": 1}, "shares_within_0.3_eV_of_the_conduction_band_bottom_percent": {"Br 4p": 4, "the rest": 96}, "shares_of_the_highest_filled_state_percent": {"Br 4p": 99, "the rest": 1}, "shares_of_the_lowest_empty_state_percent": {"Br 4p": 2, "the rest": 98}}, "structure": {"cell": {"a": 7.005, "b": 7.587, "c": 10.34, "beta": 111.6}, "sites": [["Cs", "2e", 0.1643, 0.25, 0.4038], ["Rb", "2e", 0.3105, 0.25, 0.9728], ["Mg", "2e", 0.6804, 0.25, 0.7807], ["Br", "2e", 0.8588, 0.25, 0.0395], ["Br", "2e", 0.9176, 0.25, 0.655], ["Br", "4f", 0.5473, 0.4898, 0.2775]], "relaxed_in": "r²SCAN+rVV10", "starting_structure": "a calculated one from the Alexandria database"}, "ground_state": {"method": "r²SCAN+rVV10", "program": "our DFT code", "energy_above_hull_meV_per_atom": 31, "magnetic_order": "none"}, "notes_on_the_results": {"notes": ["The highest energy at which Cs 5p holds most of the states is −6.43 eV, and the next band begins 3.55 eV above that. The highest energy at which Rb 4p holds most of the states is −9.08 eV, and the next band begins 2.45 eV above that.", "The rest of the states lies in shells that aren't named, such as most elements' outer s, or in no orbital, as between the atoms. At the conduction-band bottom it is so large that the named shells are a poor description. Most metals' empty p shells aren't projected on, so their neighbours' counts and shares take in part of that weight."]}, "run_times": {"this_property": ["Our DFT code, r²SCAN+rVV10 single point with density of states (14 atoms, 48 k-points, 432-point k-mesh for the density of states): 70 s on 16 vCPUs (Intel Xeon)."]}}